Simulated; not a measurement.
{"material": "amorphous Ti₀.₈La₀.₂O₁.₃₈N₀.₃₅ on 4H-SiC", "family": "amorphous insulators on GaN and silicon carbide", "design": {"channel": "4H-SiC", "host": "Ti", "guest": "La", "share": 0.2, "nitrogen": 0.2}, "what": "band alignment of amorphous Ti₀.₈La₀.₂O₁.₃₈N₀.₃₅ on 4H-SiC(0001)", "method": "The line-up is the mean of 10 stacks in r²SCAN, and the insulator's edges are the median of 6 vibrating cells in dielectric-dependent PBE0. All were quenched with the learned potential PET-MAD. The channel's edges are HSE06's, with spin–orbit coupling. The code is our DFT code, but for the channel's lattice and spin–orbit shift and the permittivity, which are VASP's. The interfaces are abrupt, with no interlayer. A stack has a gap if r²SCAN gives it over 0.3 eV at its one k-point. The others are averaged in, and the barriers are unsound if they are the majority. The optical permittivity is from r²SCAN in VASP.", "check_against_measurements": {"summary": "Barriers for holes were compared with 18 photoemission values from three groups, mostly of simple oxides on GaN. A change of insulator within one group's values was 0.63 eV off, against 1.03 eV for predicting no change, but among the metal oxides alone it was hardly better than predicting no change. Barriers for electrons failed the same check (1.6 eV off, no better than no change), and oxynitrides, the interface's own dipole and the other properties are unchecked.", "properties": {"barrier for holes": {"bar": "missed, with an error in a change of 0.63 eV, where 0.5 was allowed and predicting no change gives 1.03", "least_change_taken_as_resolved": "0.65 eV"}}, "failed": {"barrier for electrons": "an error in a change of 1.63 eV, against a bar of 0.50 and 1.60 for predicting no change"}}, "known_limit": "Against 12 measured cases on GaN and SiC, ten of this method's conduction edges were within about 0.8 eV, as often high as low. MgO's was about 3 eV too low, and that of an oxide of Al and Ti 1.5 eV too high. So a change in the barrier for electrons between insulators was no better than predicting none.", "caveats": ["By our own rule, a cell is partly crystallised if its cations' strongest Bragg peak is over half a perfect crystal's. Glassy ones have 0.15 to 0.4 of it, and some lie between.", "The hybrid's gaps of these glasses can miss those of real films by about 2 eV either way. Silica's is 9.9 eV against a measured 8.9 (Afanas'ev and Stesmans, 2000), and MgO's barriers on GaN are 2.3 eV for holes and 0.1 for electrons, against a measured 1.2 and 2.8 (Supardan and colleagues, 2019)."], "percent_of_stacks_with_a_gap": 100.0, "channel_gap_ev": 3.137, "values": {"electron_barrier_ev": -0.778, "hole_barrier_ev": 1.2, "insulator_gap_ev": 3.558}, "standard_errors_of_sampling": {"electron_barrier_ev": 0.105, "hole_barrier_ev": 0.109, "insulator_gap_ev": 0.121}, "partly_crystallised_but_counted_with_the_rest": {"stacks": "0 of 10", "cells_of_the_glass": "0 of 6"}, "definitions": "The barrier for holes is the channel's valence edge less the insulator's, and that for electrons is the insulator's conduction edge less the channel's. By our own rule, the glass's valence edge passes over one filled level for every 20 anions, which in oxides usually puts it 0.2 to 0.7 eV under the highest, and with nitrogen can put it further. Its conduction edge passes over up to as many empty levels that are spread over fewer than ten atoms.", "run_times": ["r²SCAN and HSE06 on the channel's crystal in our DFT code (8 atoms): 8 s on 16 vCPUs (Intel Xeon).", "melt, quench and vibrations of the glass with PET-MAD, 6 runs (109 atoms): 1,960 to 2,066 s each on 4 vCPUs (AMD EPYC).", "r²SCAN relaxation of the glass in our DFT code, 6 runs (109 atoms): 260 to 819 s each on 16 vCPUs (AMD EPYC, Intel Xeon).", "levels of the glass in our DFT code, once with HSE06 and twice with dielectric-dependent PBE0, 6 runs (109 atoms): 395 to 1,138 s each on 16 vCPUs (AMD EPYC, Intel Xeon).", "melt and quench of the insulator on the channel with PET-MAD, 10 runs (277 atoms): 1,145 to 2,406 s each on 16 vCPUs (AMD EPYC).", "r²SCAN relaxation of the stack in our DFT code, 10 runs (373 atoms): 278 to 535 s each on 16 vCPUs (AMD EPYC, Intel Xeon)."]}